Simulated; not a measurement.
{"material": "RhAs on 6H-SiC(0001)", "family": "contacts to silicon carbide", "design": {"semiconductor": "6H-SiC", "face": "(0001)", "contact": "RhAs"}, "name": "RhAs on 6H-SiC(0001)", "semiconductor": "6H-SiC", "semiconductor_face": "(0001)", "contact": "RhAs", "contact_structure": "relaxed from COD 9017395", "contact_space_group": "Pnma", "spin": "none, so any magnetic order is left out", "terminating_element": null, "segregated_element": null, "method": "Periodic cells of alternating semiconductor and contact, each with two interfaces and its own orientation of the contact, which takes the strain. The learned potential PET-MAD chose each cell's endings and arrangement. Our DFT code then relaxed all but the semiconductor's middle in r²SCAN (PAW, 480 eV). A barrier joins r²SCAN's Fermi level to the bulk's HSE06 band edges through the electrostatic potential in that middle, with spin–orbit coupling in the valence edge. It is the named face's, and the interface energy is the mean of that face's and the opposite one's. The interface energy is against the bulk semiconductor and the strained contact, whose strain energy is the learned potential's, at the chemical potentials given, which are in the middle of any range that is left free, and against the pure element for any added atoms. That with no reservoir has each cell at the potentials that favour it least, of those that the two crystals allow. A relaxation has settled once its forces are under 0.12 eV/Å and the next step promises under 0.03 eV, or once they are under 0.35 eV/Å and two steps have gained under 0.03 eV.", "check_against_measurements": {"summary": "This method failed its comparison with measurements on such contacts. Against 8 published barriers of cleanly laid or reacted contacts on bare 6H-SiC, it was 0.39 eV off (root mean square), and 0.18 eV too high on average. Seven more, on oxygen-covered 3C-SiC, were 0.71 eV too low. Over all 15, the difference between two contacts was 0.51 eV off, which is worse than the 0.41 eV of predicting none, and had the right sign in only 12 of 23 pairs that differ by 0.2 eV or more. Most compounds, and interface energies, are unchecked. The calculated gaps are 0.11 to 0.14 eV under the measured ones in Hara's thesis (Kyoto University). So these values are this method's, and aren't known to be a real contact's.", "properties": {}}, "notes": ["on this polar face the barrier is rough, as the potential's slope in the semiconductor's middle is followed in a straight line to the face", "arsenic's chemical potential is against its layers as r²SCAN relaxed them, which lie much further apart than in grey arsenic", "every interface is clean and at 0 K; the search lets the outer 3 to 4 Å of each crystal mix, which for a reactive metal can take up most or all of the contact, as that may be only 11 Å thick", "the search is short and can miss the lowest arrangement, and the barriers have no image lowering or band bending", "the k-mesh is shifted to leave out the zone's centre, so states at a band's very edge aren't sampled; a negative barrier means that the Fermi level lies in the band, and its size is rough", "VASP supplied the band edges' small steps from the k-mesh to the true extrema, and the spin–orbit shift", "the search could add or remove outer atoms, so the element that meets the contact needn't be the one that usually ends this face"], "electron_barrier_eV": 1.04, "hole_barrier_eV": 1.87, "hse06_band_gap_eV": 2.91, "interface_energy_J_per_m2": 1.06, "interface_energy_with_no_reservoir_J_per_m2": 1.64, "values_are": "means over the cells", "cells_without_a_result": 0, "barrier_standard_error_eV": 0.2, "barrier_standard_error_is": "from these cells' scatter", "chemical_potentials_against_the_elements_eV": {"Si": -0.36, "C": -0.36, "Rh": -0.52, "As": -0.52}, "cells": [{"contact_face": "(010)", "contact_strains_percent": [1.0, -6.1], "area_angstrom2": 32.8, "formula": "C36As14Rh17Si41", "electron_barrier_eV": 1.24, "hole_barrier_eV": 1.67, "interface_energy_J_per_m2": 0.83, "rough_electron_barrier_at_the_opposite_face_eV": 1.12, "k_mesh": [6, 4, 1], "largest_force_eV_per_angstrom": 0.113, "relaxation_settled": true, "thickest_mixed_layer_angstrom": 0.8, "contact_atoms": 31, "contact_atoms_over_3.6_angstrom_from_the_semiconductors": 19, "structure_from_the_learned_potential": {"lattice_angstrom": [[0.0, 5.329, 0.0], [-6.153, 0.0, 0.0], [-0.485, -2.34, 39.709]], "species": ["Rh", "Rh", "As", "As", "Si", "Rh", "Rh", "Rh", "Si", "Si", "Si", "Si", "C", "C", "C", "C", "Si", "Si", "Si", "Si", "C", "C", "C", "C", "Si", "Si", "Si", "Si", "C", "C", "C", "C", "Si", "Si", "Si", "Si", "C", "C", "C", "C", "Si", "Si", "Si", "Si", "C", "C", "C", "C", "Si", "Si", "Si", "Si", "C", "C", "C", "C", "Si", "Si", "Si", "Si", "C", "C", "C", "C", "Si", "Si", "Si", "Si", "C", "C", "C", "C", "Si", "Si", "Si", "Si", "C", "C", "C", "C", "Si", "Si", "Si", "Si", "As", "As", "Rh", "Rh", "Rh", "Rh", "As", "As", "Rh", "As", "As", "Rh", "As", "As", "Rh", "Rh", "Rh", "As", "As", "Rh", "As", "As", "Rh", "Rh"], "cartesian_positions_angstrom": [[-5.17, 3.522, -16.148], [-4.668, 0.864, -15.933], [-2.829, 4.514, -15.808], [-0.792, 1.879, -15.817], [-4.07, 2.552, -14.287], [-1.765, 3.136, -13.828], [-2.955, 0.535, -13.649], [-5.428, 4.632, -13.548], [-1.114, 0.918, -12.37], [-3.316, 3.966, -12.318], [-4.764, 1.062, -12.18], [-6.161, 3.099, -12.149], [-3.128, 3.593, -10.459], [-1.475, 0.884, -10.44], [-0.025, 3.503, -10.323], [-4.608, 0.886, -10.324], [-1.552, 4.444, -9.796], [-3.046, 1.786, -9.831], [-4.647, 4.435, -9.736], [-6.146, 1.752, -9.678], [-1.551, 4.443, -7.896], [-3.062, 1.788, -7.917], [-4.622, 4.436, -7.861], [-6.152, 1.766, -7.824], [-3.079, 0.009, -7.252], [-1.542, 2.67, -7.236], [-4.603, 2.659, -7.233], [-0.011, 5.318, -7.222], [-3.079, 5.335, -5.355], [-4.61, 2.663, -5.344], [-0.006, -0.006, -5.338], [-1.542, 2.668, -5.345], [-4.614, 4.441, -4.718], [-0.0, 1.777, -4.719], [-1.544, 4.442, -4.715], [-3.075, 1.777, -4.715], [-4.615, 4.441, -2.831], [0.0, 1.776, -2.831], [-1.538, 4.441, -2.831], [-3.077, 1.776, -2.831], [0.0, 3.553, -2.204], [-1.538, 0.888, -2.204], [-3.077, 3.553, -2.204], [-4.615, 0.888, -2.204], [0.0, 3.553, -0.317], [-1.538, 0.888, -0.317], [-3.077, 3.553, -0.317], [-4.615, 0.888, -0.317], [-3.077, 5.329, 0.314], [-4.615, 2.664, 0.314], [0.0, 0.0, 0.314], [-1.538, 2.664, 0.314], [-3.077, 5.329, 2.206], [-4.615, 2.664, 2.206], [0.0, 0.0, 2.206], [-1.538, 2.664, 2.206], [0.0, 3.553, 2.831], [-1.538, 0.888, 2.831], [-3.077, 3.553, 2.831], [-4.615, 0.888, 2.831], [-0.002, 3.555, 4.722], [-1.538, 0.887, 4.722], [-3.077, 3.552, 4.722], [-4.613, 0.891, 4.722], [-4.615, 4.443, 5.342], [-0.001, 1.778, 5.342], [-1.542, 4.44, 5.351], [-3.073, 1.776, 5.351], [-6.151, 1.78, 7.229], [-4.618, 4.445, 7.229], [-3.069, 1.776, 7.253], [-1.547, 4.44, 7.253], [-6.151, 0.006, 7.856], [-4.618, 2.671, 7.856], [-1.522, 2.661, 7.876], [-3.094, 5.326, 7.876], [-4.61, 2.668, 9.732], [-0.008, 5.333, 9.733], [-3.114, 5.327, 9.81], [-1.503, 2.663, 9.81], [-3.074, 1.802, 10.328], [-1.543, 4.466, 10.329], [-4.67, 4.419, 10.48], [-6.099, 1.754, 10.481], [-1.182, 4.845, 12.648], [-3.427, 2.182, 12.647], [-5.686, 1.29, 12.794], [-5.075, 3.955, 12.795], [-2.038, 1.115, 14.442], [-2.573, 3.779, 14.452], [-0.265, 2.777, 14.537], [-4.346, 0.113, 14.539], [-5.742, 1.149, 16.336], [-1.342, 4.845, 16.352], [-3.276, 2.182, 16.347], [-5.026, 3.814, 16.344], [-4.396, 0.118, 18.217], [-0.225, 2.773, 18.21], [-1.994, 1.136, 18.215], [-2.625, 3.8, 18.24], [-5.714, 1.148, 20.073], [-1.337, 4.851, 20.106], [-3.291, 2.179, 20.105], [-5.048, 3.81, 20.07], [-4.361, 0.061, 21.909], [-0.264, 2.824, 21.921], [-1.989, 1.099, 21.944], [-2.61, 3.758, 22.051]]}, "structure_relaxed_in_r2scan": {"lattice_angstrom": [[0.0, 5.329, 0.0], [-6.153, 0.0, 0.0], [-0.542, -2.338, 39.77]], "species": ["Rh", "Rh", "As", "As", "Si", "Rh", "Rh", "Rh", "Si", "Si", "Si", "Si", "C", "C", "C", "C", "Si", "Si", "Si", "Si", "C", "C", "C", "C", "Si", "Si", "Si", "Si", "C", "C", "C", "C", "Si", "Si", "Si", "Si", "C", "C", "C", "C", "Si", "Si", "Si", "Si", "C", "C", "C", "C", "Si", "Si", "Si", "Si", "C", "C", "C", "C", "Si", "Si", "Si", "Si", "C", "C", "C", "C", "Si", "Si", "Si", "Si", "C", "C", "C", "C", "Si", "Si", "Si", "Si", "C", "C", "C", "C", "Si", "Si", "Si", "Si", "As", "As", "Rh", "Rh", "Rh", "Rh", "As", "As", "Rh", "As", "As", "Rh", "As", "As", "Rh", "Rh", "Rh", "As", "As", "Rh", "As", "As", "Rh", "Rh"], "cartesian_positions_angstrom": [[-5.115, 3.529, -16.211], [-4.606, 0.874, -15.999], [-2.8, 4.515, -15.788], [-0.725, 1.908, -15.837], [-4.074, 2.556, -14.309], [-1.776, 3.131, -13.822], [-2.968, 0.562, -13.64], [-5.413, 4.595, -13.555], [-1.153, 0.957, -12.346], [-3.314, 3.961, -12.334], [-4.799, 1.04, -12.188], [-6.153, 3.085, -12.148], [-3.13, 3.589, -10.465], [-1.487, 0.884, -10.422], [-0.027, 3.503, -10.32], [-4.621, 0.88, -10.324], [-1.557, 4.443, -9.798], [-3.06, 1.782, -9.833], [-4.648, 4.434, -9.742], [-6.152, 1.755, -9.675], [-1.555, 4.441, -7.891], [-3.068, 1.787, -7.911], [-4.626, 4.435, -7.86], [-6.158, 1.766, -7.818], [-3.083, 0.009, -7.256], [-1.547, 2.67, -7.238], [-4.608, 2.66, -7.236], [-0.014, 5.318, -7.227], [-3.081, 5.336, -5.354], [-4.611, 2.664, -5.342], [-0.006, -0.006, -5.338], [-1.544, 2.67, -5.343], [-4.616, 4.441, -4.72], [-0.003, 1.776, -4.722], [-1.545, 4.443, -4.717], [-3.077, 1.777, -4.717], [-4.615, 4.441, -2.831], [0.0, 1.776, -2.831], [-1.538, 4.441, -2.831], [-3.077, 1.776, -2.831], [0.0, 3.553, -2.204], [-1.538, 0.888, -2.204], [-3.077, 3.553, -2.204], [-4.615, 0.888, -2.204], [0.0, 3.553, -0.317], [-1.538, 0.888, -0.317], [-3.077, 3.553, -0.317], [-4.615, 0.888, -0.317], [-3.077, 5.329, 0.314], [-4.615, 2.664, 0.314], [0.0, 0.0, 0.314], [-1.538, 2.664, 0.314], [-3.077, 5.329, 2.206], [-4.615, 2.664, 2.206], [0.0, 0.0, 2.206], [-1.538, 2.664, 2.206], [0.0, 3.553, 2.831], [-1.538, 0.888, 2.831], [-3.077, 3.553, 2.831], [-4.615, 0.888, 2.831], [-0.002, 3.552, 4.718], [-1.538, 0.884, 4.718], [-3.077, 3.548, 4.718], [-4.614, 0.887, 4.718], [-4.614, 4.44, 5.345], [-0.0, 1.776, 5.345], [-1.542, 4.437, 5.352], [-3.073, 1.773, 5.352], [-6.151, 1.772, 7.226], [-4.617, 4.435, 7.226], [-3.07, 1.771, 7.244], [-1.545, 4.436, 7.244], [-6.149, -0.001, 7.863], [-4.619, 2.663, 7.863], [-1.522, 2.658, 7.878], [-3.093, 5.321, 7.878], [-4.615, 2.664, 9.732], [0.001, 5.328, 9.731], [-3.106, 5.324, 9.801], [-1.508, 2.659, 9.801], [-3.078, 1.796, 10.318], [-1.536, 4.46, 10.316], [-4.661, 4.414, 10.488], [-6.105, 1.749, 10.488], [-1.173, 4.816, 12.632], [-3.433, 2.151, 12.634], [-5.686, 1.241, 12.798], [-5.074, 3.907, 12.798], [-2.027, 1.104, 14.445], [-2.576, 3.769, 14.425], [-0.268, 2.779, 14.528], [-4.34, 0.117, 14.535], [-5.724, 1.187, 16.394], [-1.326, 4.852, 16.351], [-3.286, 2.196, 16.346], [-5.04, 3.852, 16.372], [-4.401, 0.134, 18.229], [-0.227, 2.788, 18.228], [-2.017, 1.173, 18.242], [-2.612, 3.839, 18.242], [-5.688, 1.184, 20.087], [-1.331, 4.89, 20.115], [-3.307, 2.203, 20.127], [-5.08, 3.846, 20.053], [-4.34, 0.069, 21.939], [-0.266, 2.846, 21.953], [-2.003, 1.103, 21.979], [-2.578, 3.756, 21.99]]}}, {"contact_face": "(100)", "contact_strains_percent": [1.0, -1.6], "area_angstrom2": 65.6, "formula": "C64As30Rh30Si72", "electron_barrier_eV": 0.84, "hole_barrier_eV": 2.07, "interface_energy_J_per_m2": 1.29, "rough_electron_barrier_at_the_opposite_face_eV": 1.4, "k_mesh": [4, 4, 1], "largest_force_eV_per_angstrom": 0.06, "relaxation_settled": true, "thickest_mixed_layer_angstrom": 0.0, "contact_atoms": 60, "contact_atoms_over_3.6_angstrom_from_the_semiconductors": 42, "structure_from_the_learned_potential": {"lattice_angstrom": [[6.153, 0.0, 0.0], [0.0, 10.658, 0.0], [0.967, -0.977, 36.895]], "species": ["Rh", "Rh", "Rh", "Rh", "Rh", "Rh", "As", "As", "As", "As", "As", "As", "Rh", "Rh", "Rh", "Rh", "Rh", "Rh", "Si", "Si", "Si", "Si", "Si", "Si", "Si", "Si", "C", "C", "C", "C", "C", "C", "C", "C", "Si", "Si", "Si", "Si", "Si", "Si", "Si", "Si", "C", "C", "C", "C", "C", "C", "C", "C", "Si", "Si", "Si", "Si", "Si", "Si", "Si", "Si", "C", "C", "C", "C", "C", "C", "C", "C", "Si", "Si", "Si", "Si", "Si", "Si", "Si", "Si", "C", "C", "C", "C", "C", "C", "C", "C", "Si", "Si", "Si", "Si", "Si", "Si", "Si", "Si", "C", "C", "C", "C", "C", "C", "C", "C", "Si", "Si", "Si", "Si", "Si", "Si", "Si", "Si", "C", "C", "C", "C", "C", "C", "C", "C", "Si", "Si", "Si", "Si", "Si", "Si", "Si", "Si", "C", "C", "C", "C", "C", "C", "C", "C", "Si", "Si", "Si", "Si", "Si", "Si", "Si", "Si", "C", "C", "C", "C", "C", "C", "C", "C", "Si", "Si", "Si", "Si", "Si", "Si", "Si", "Si", "As", "As", "As", "As", "As", "As", "Rh", "Rh", "Rh", "Rh", "Rh", "Rh", "As", "As", "As", "As", "As", "As", "Rh", "Rh", "Rh", "Rh", "Rh", "Rh", "As", "As", "As", "As", "As", "As", "Rh", "Rh", "Rh", "Rh", "Rh", "Rh", "As", "As", "As", "As", "As", "As"], "cartesian_positions_angstrom": [[1.879, 1.014, -14.312], [5.618, 6.234, -14.186], [1.899, 4.517, -14.175], [5.586, 9.851, -14.19], [5.61, 2.814, -14.153], [1.912, 7.941, -14.039], [4.29, 8.064, -13.162], [4.26, 4.543, -13.069], [4.29, 0.996, -13.098], [1.281, 9.826, -12.674], [1.182, 2.843, -12.415], [1.059, 6.305, -12.359], [2.463, 0.918, -11.54], [2.652, 4.789, -11.269], [4.658, 2.733, -11.233], [4.905, 6.53, -11.224], [3.046, 8.722, -11.172], [5.857, 0.229, -11.15], [2.738, 6.863, -9.816], [5.039, 4.584, -9.802], [1.299, 9.608, -9.815], [4.772, 9.402, -9.817], [2.892, 2.278, -9.74], [0.18, 1.983, -9.719], [0.236, 7.292, -9.643], [1.267, 4.213, -9.546], [4.608, 9.727, -7.943], [3.055, 7.065, -7.912], [4.646, 4.471, -7.9], [1.521, 9.775, -7.927], [3.077, 1.835, -7.903], [0.011, 1.777, -7.851], [0.008, 7.096, -7.791], [1.534, 4.438, -7.731], [3.075, 0.012, -7.346], [4.592, 7.961, -7.259], [4.629, 2.694, -7.258], [6.136, 10.645, -7.274], [3.093, 5.318, -7.236], [1.55, 7.994, -7.229], [0.0, 5.34, -7.171], [1.538, 2.659, -7.169], [-0.009, -0.009, -5.369], [3.078, 0.005, -5.408], [1.539, 2.653, -5.305], [-0.005, 5.333, -5.301], [4.617, 2.672, -5.357], [3.086, 5.328, -5.338], [1.546, 8.0, -5.34], [4.602, 7.99, -5.357], [4.605, 9.768, -4.737], [1.542, 9.777, -4.734], [6.147, 1.768, -4.717], [4.614, 4.442, -4.705], [3.084, 1.769, -4.723], [1.542, 4.442, -4.706], [6.151, 7.114, -4.714], [3.077, 7.103, -4.713], [4.615, 9.77, -2.831], [1.538, 9.77, -2.831], [6.153, 1.776, -2.831], [4.615, 4.441, -2.831], [3.077, 1.776, -2.831], [1.538, 4.441, -2.831], [6.153, 7.105, -2.831], [3.077, 7.105, -2.831], [3.077, 8.882, -2.204], [6.153, 8.882, -2.204], [4.615, 0.888, -2.204], [3.077, 3.553, -2.204], [1.538, 0.888, -2.204], [6.153, 3.553, -2.204], [4.615, 6.217, -2.204], [1.538, 6.217, -2.204], [3.077, 8.882, -0.317], [6.153, 8.882, -0.317], [4.615, 0.888, -0.317], [3.077, 3.553, -0.317], [1.538, 0.888, -0.317], [6.153, 3.553, -0.317], [4.615, 6.217, -0.317], [1.538, 6.217, -0.317], [0.0, 0.0, 0.314], [3.077, 0.0, 0.314], [1.538, 2.664, 0.314], [0.0, 5.329, 0.314], [4.615, 2.664, 0.314], [3.077, 5.329, 0.314], [1.538, 7.993, 0.314], [4.615, 7.993, 0.314], [0.0, 0.0, 2.206], [3.077, 0.0, 2.206], [1.538, 2.664, 2.206], [0.0, 5.329, 2.206], [4.615, 2.664, 2.206], [3.077, 5.329, 2.206], [1.538, 7.993, 2.206], [4.615, 7.993, 2.206], [3.077, 8.882, 2.831], [6.153, 8.882, 2.831], [4.615, 0.888, 2.831], [3.077, 3.553, 2.831], [1.538, 0.888, 2.831], [6.153, 3.553, 2.831], [4.615, 6.217, 2.831], [1.538, 6.217, 2.831], [3.078, 8.882, 4.723], [6.153, 8.882, 4.725], [4.615, 0.89, 4.724], [3.077, 3.555, 4.726], [1.538, 0.886, 4.722], [6.154, 3.555, 4.726], [4.614, 6.218, 4.727], [1.537, 6.219, 4.726], [4.615, 9.772, 5.344], [1.54, 9.766, 5.342], [6.156, 1.778, 5.34], [4.616, 4.442, 5.348], [3.074, 1.777, 5.34], [1.54, 4.444, 5.347], [6.151, 7.106, 5.347], [3.074, 7.106, 5.346], [0.006, 1.779, 7.235], [3.067, 1.778, 7.236], [1.544, 9.758, 7.24], [3.072, 7.106, 7.244], [1.544, 4.449, 7.249], [4.616, 9.777, 7.246], [6.146, 7.107, 7.25], [4.619, 4.438, 7.252], [3.069, 10.664, 7.85], [4.613, 2.649, 7.848], [0.016, 10.661, 7.845], [0.006, 5.333, 7.862], [4.603, 7.996, 7.861], [3.083, 5.338, 7.871], [1.537, 2.675, 7.867], [1.535, 7.983, 7.878], [4.61, 2.628, 9.744], [0.034, 0.004, 9.742], [4.584, 8.005, 9.767], [3.062, 0.011, 9.774], [3.098, 5.345, 9.786], [1.533, 2.689, 9.781], [0.008, 5.336, 9.792], [1.524, 7.968, 9.798], [4.627, 9.792, 10.296], [4.626, 4.407, 10.32], [6.109, 7.117, 10.407], [3.056, 1.789, 10.409], [1.546, 9.746, 10.395], [1.565, 4.466, 10.41], [0.009, 1.772, 10.432], [3.071, 7.111, 10.513], [4.926, 10.433, 12.53], [5.016, 3.776, 12.557], [5.379, 7.093, 12.719], [2.456, 1.789, 12.796], [1.872, 9.222, 12.759], [1.874, 5.032, 12.767], [6.188, 1.744, 12.732], [3.011, 7.125, 12.848], [5.947, 9.027, 14.122], [5.972, 5.22, 14.16], [3.334, 3.622, 14.217], [3.304, 10.616, 14.226], [1.279, 7.119, 15.199], [1.092, 3.513, 15.393], [1.072, 0.062, 15.392], [4.191, 5.358, 15.898], [4.194, 8.878, 15.899], [4.241, 1.791, 15.783], [2.922, 7.119, 17.026], [2.856, 10.684, 17.019], [2.864, 3.556, 17.025], [0.45, 5.444, 16.974], [0.447, 8.788, 16.952], [0.384, 1.792, 16.984], [5.201, 7.118, 18.168], [5.234, 10.633, 18.092], [5.229, 3.605, 18.093], [2.15, 5.349, 18.728], [2.142, 8.895, 18.728], [2.154, 1.792, 18.725], [3.482, 7.131, 19.927], [3.521, 10.687, 19.807], [3.519, 3.568, 19.842], [5.948, 5.342, 19.833], [5.943, 8.909, 19.827], [5.967, 1.821, 19.853], [1.151, 7.099, 20.996], [1.104, 10.695, 20.945], [1.16, 3.562, 20.966], [4.228, 5.299, 21.564], [4.192, 8.895, 21.544], [4.226, 1.805, 21.558]]}, "structure_relaxed_in_r2scan": {"lattice_angstrom": [[6.153, 0.0, 0.0], [0.0, 10.658, 0.0], [0.859, -0.989, 36.974]], "species": ["Rh", "Rh", "Rh", "Rh", "Rh", "Rh", "As", "As", "As", "As", "As", "As", "Rh", "Rh", "Rh", "Rh", "Rh", "Rh", "Si", "Si", "Si", "Si", "Si", "Si", "Si", "Si", "C", "C", "C", "C", "C", "C", "C", "C", "Si", "Si", "Si", "Si", "Si", "Si", "Si", "Si", "C", "C", "C", "C", "C", "C", "C", "C", "Si", "Si", "Si", "Si", "Si", "Si", "Si", "Si", "C", "C", "C", "C", "C", "C", "C", "C", "Si", "Si", "Si", "Si", "Si", "Si", "Si", "Si", "C", "C", "C", "C", "C", "C", "C", "C", "Si", "Si", "Si", "Si", "Si", "Si", "Si", "Si", "C", "C", "C", "C", "C", "C", "C", "C", "Si", "Si", "Si", "Si", "Si", "Si", "Si", "Si", "C", "C", "C", "C", "C", "C", "C", "C", "Si", "Si", "Si", "Si", "Si", "Si", "Si", "Si", "C", "C", "C", "C", "C", "C", "C", "C", "Si", "Si", "Si", "Si", "Si", "Si", "Si", "Si", "C", "C", "C", "C", "C", "C", "C", "C", "Si", "Si", "Si", "Si", "Si", "Si", "Si", "Si", "As", "As", "As", "As", "As", "As", "Rh", "Rh", "Rh", "Rh", "Rh", "Rh", "As", "As", "As", "As", "As", "As", "Rh", "Rh", "Rh", "Rh", "Rh", "Rh", "As", "As", "As", "As", "As", "As", "Rh", "Rh", "Rh", "Rh", "Rh", "Rh", "As", "As", "As", "As", "As", "As"], "cartesian_positions_angstrom": [[1.951, 1.038, -14.415], [5.712, 6.259, -14.244], [1.986, 4.498, -14.275], [5.692, 9.871, -14.205], [5.682, 2.869, -14.26], [1.944, 7.983, -14.144], [4.362, 8.092, -13.19], [4.336, 4.593, -13.085], [4.428, 1.044, -13.122], [1.384, 9.875, -12.704], [1.183, 2.877, -12.431], [1.09, 6.355, -12.38], [2.547, 0.986, -11.637], [2.64, 4.722, -11.36], [4.732, 2.745, -11.212], [4.841, 6.505, -11.193], [3.038, 8.715, -11.2], [5.973, 0.223, -11.127], [2.781, 6.853, -9.817], [5.065, 4.598, -9.785], [1.256, 9.47, -9.806], [4.722, 9.489, -9.832], [2.869, 2.33, -9.783], [0.224, 1.961, -9.706], [0.24, 7.185, -9.638], [1.29, 4.349, -9.562], [4.604, 9.73, -7.951], [3.056, 7.066, -7.909], [4.656, 4.472, -7.893], [1.515, 9.754, -7.928], [3.077, 1.84, -7.931], [0.02, 1.778, -7.846], [0.002, 7.09, -7.78], [1.548, 4.441, -7.728], [3.065, 0.014, -7.37], [4.593, 7.966, -7.261], [4.631, 2.691, -7.275], [6.141, 10.643, -7.285], [3.104, 5.323, -7.23], [1.546, 7.986, -7.22], [0.008, 5.338, -7.16], [1.548, 2.665, -7.175], [-0.008, -0.004, -5.373], [3.076, 0.011, -5.416], [1.544, 2.657, -5.308], [0.0, 5.333, -5.292], [4.617, 2.673, -5.363], [3.092, 5.332, -5.333], [1.548, 7.999, -5.334], [4.602, 7.997, -5.354], [4.605, 9.774, -4.743], [1.542, 9.78, -4.74], [6.149, 1.771, -4.725], [4.618, 4.44, -4.707], [3.086, 1.771, -4.729], [1.547, 4.442, -4.709], [6.15, 7.115, -4.717], [3.081, 7.105, -4.714], [4.615, 9.77, -2.831], [1.538, 9.77, -2.831], [6.153, 1.776, -2.831], [4.615, 4.441, -2.831], [3.077, 1.776, -2.831], [1.538, 4.441, -2.831], [6.153, 7.105, -2.831], [3.077, 7.105, -2.831], [3.077, 8.882, -2.204], [6.153, 8.882, -2.204], [4.615, 0.888, -2.204], [3.077, 3.553, -2.204], [1.538, 0.888, -2.204], [6.153, 3.553, -2.204], [4.615, 6.217, -2.204], [1.538, 6.217, -2.204], [3.077, 8.882, -0.317], [6.153, 8.882, -0.317], [4.615, 0.888, -0.317], [3.077, 3.553, -0.317], [1.538, 0.888, -0.317], [6.153, 3.553, -0.317], [4.615, 6.217, -0.317], [1.538, 6.217, -0.317], [0.0, 0.0, 0.314], [3.077, 0.0, 0.314], [1.538, 2.664, 0.314], [0.0, 5.329, 0.314], [4.615, 2.664, 0.314], [3.077, 5.329, 0.314], [1.538, 7.993, 0.314], [4.615, 7.993, 0.314], [0.0, 0.0, 2.206], [3.077, 0.0, 2.206], [1.538, 2.664, 2.206], [0.0, 5.329, 2.206], [4.615, 2.664, 2.206], [3.077, 5.329, 2.206], [1.538, 7.993, 2.206], [4.615, 7.993, 2.206], [3.077, 8.882, 2.831], [6.153, 8.882, 2.831], [4.615, 0.888, 2.831], [3.077, 3.553, 2.831], [1.538, 0.888, 2.831], [6.153, 3.553, 2.831], [4.615, 6.217, 2.831], [1.538, 6.217, 2.831], [3.077, 8.879, 4.719], [6.15, 8.88, 4.722], [4.616, 0.892, 4.719], [3.079, 3.558, 4.725], [1.54, 0.885, 4.717], [6.156, 3.56, 4.724], [4.613, 6.221, 4.725], [1.536, 6.22, 4.724], [4.611, 9.772, 5.343], [1.539, 9.765, 5.342], [6.159, 1.781, 5.339], [4.618, 4.448, 5.356], [3.076, 1.779, 5.34], [1.542, 4.449, 5.355], [6.151, 7.107, 5.355], [3.073, 7.106, 5.355], [0.011, 1.782, 7.223], [3.073, 1.783, 7.226], [1.538, 9.761, 7.23], [3.068, 7.109, 7.252], [1.548, 4.457, 7.251], [4.604, 9.776, 7.233], [6.141, 7.108, 7.252], [4.621, 4.443, 7.253], [3.062, 10.67, 7.854], [4.62, 2.656, 7.854], [0.005, 10.66, 7.837], [0.006, 5.335, 7.888], [4.6, 8.002, 7.879], [3.091, 5.34, 7.9], [1.545, 2.683, 7.867], [1.525, 7.987, 7.889], [4.632, 2.638, 9.735], [0.008, -0.0, 9.712], [4.575, 8.015, 9.779], [3.048, 0.017, 9.766], [3.118, 5.348, 9.816], [1.554, 2.701, 9.762], [0.014, 5.339, 9.81], [1.507, 7.978, 9.799], [4.608, 9.803, 10.317], [4.651, 4.391, 10.385], [6.092, 7.119, 10.433], [3.08, 1.799, 10.387], [1.515, 9.764, 10.378], [1.576, 4.471, 10.43], [0.036, 1.763, 10.394], [3.054, 7.13, 10.529], [4.844, 10.506, 12.554], [5.125, 3.631, 12.645], [5.27, 7.052, 12.768], [2.574, 1.863, 12.764], [1.694, 9.339, 12.741], [1.891, 5.076, 12.809], [6.368, 1.607, 12.63], [2.899, 7.233, 12.856], [5.815, 9.025, 14.146], [5.972, 5.222, 14.202], [3.377, 3.649, 14.296], [3.22, 10.612, 14.263], [1.294, 7.145, 15.214], [1.099, 3.536, 15.419], [0.993, 0.068, 15.395], [4.177, 5.354, 15.951], [4.126, 8.902, 15.952], [4.211, 1.79, 15.754], [2.848, 7.118, 17.086], [2.784, 10.724, 17.045], [2.833, 3.517, 17.073], [0.431, 5.402, 17.034], [0.397, 8.839, 17.001], [0.358, 1.803, 16.996], [5.184, 7.124, 18.182], [5.187, 10.648, 18.093], [5.197, 3.609, 18.108], [2.13, 5.344, 18.77], [2.106, 8.903, 18.749], [2.123, 1.788, 18.782], [3.487, 7.135, 19.934], [3.508, 10.654, 19.8], [3.514, 3.567, 19.849], [5.888, 5.369, 19.878], [5.894, 8.899, 19.856], [5.908, 1.8, 19.826], [1.113, 7.112, 21.017], [1.039, 10.7, 20.994], [1.109, 3.575, 20.97], [4.19, 5.312, 21.622], [4.164, 8.882, 21.593], [4.212, 1.805, 21.583]]}}], "notes_on_the_results": {"notes": ["the search could add or remove atoms at the chemical potentials given, as if from a reservoir, and the interface energy includes what that gained; had the two crystals been their only source, with pure elements left over, the same cells would give 1.64 J/m², or less if those elements reacted in turn"]}, "run_times": ["structure search with the learned potential PET-MAD, 2 runs (108 to 196 atoms): 397 to 1,086 s each on 16 vCPUs (AMD EPYC, Intel Xeon).", "r²SCAN relaxation in our DFT code, 2 runs (108 to 196 atoms): 131 to 600 s each on 16 vCPUs (Intel Xeon).", "r²SCAN single point in our DFT code (108 atoms): 861 s on 16 vCPUs (Intel Xeon).", "r²SCAN single point in our DFT code (196 atoms): 228 s on 16 vCPUs (AMD EPYC)."]}